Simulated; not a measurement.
{"formula": "LaCuZnAs2", "space_group": "P3m1", "property": "relaxed structure and formation energy", "method": {"name": "r²SCAN", "program": "dft", "known_error": "On compounds other than oxides and halides in our tests, it missed measured formation enthalpies by 0.06 eV per atom and volumes by 1.6% on average. Its competing phases and elements may have used any of our builds. Put on one zero, their energies agreed within 0.13 meV per atom in nine of ten, but about one magnetic run in fifty ended in another state."}, "notes": ["A learned potential took the relaxation's first steps, and DFT finished it. No distortion of lower symmetry was looked for, except any that an order of spins or orbitals brings, so the crystal may be unstable against one.", "The hull is built from a list of measured and predicted phases of these elements, in the same method. Most of those were relaxed by a learned potential and then loosely by DFT, which in a few left the potential's cell as it was.", "In our tests the cohesive energies of 22 transition metals missed by 0.4 eV per atom on average, and a compound carries its elements' errors in proportion.", "A label such as As1 counts that element's sites, in the structure's order.", "Our list of phases has no other structure of this formula, so none was compared."], "caution": "Some of these results are doubtful; see the notes after them.", "values": {"formation_energy_eV_per_atom": -0.848, "energy_above_hull_meV_per_atom": 2, "cohesive_energy_eV_per_atom": 3.86, "band_gap_eV": 0.29, "gap_is_direct": false, "least_direct_gap_eV": 0.73, "density_g_per_cm3": 6.56, "volume_Å3_per_atom": 21.16, "magnetic_order": "none", "dimensions_of_bonding": 3, "is_polar": true, "nearest_neighbours_Å": {"Zn–As": 2.48, "Cu–As": 2.5, "La–As": 2.99}, "neighbours": {"La": "6 As (3 at 2.99 and 3 at 3.11 Å) and 3 Cu at 3.40 Å [LaAs₆ octahedron, angles 85 to 93°]", "Cu": "4 As (3 at 2.50 and 1 at 2.61 Å), 3 Zn at 3.05 Å and 3 La at 3.40 Å [CuAs₄ tetrahedron, angles 104 to 114°]", "Zn": "4 As (1 at 2.48 and 3 at 2.54 Å) and 3 Cu at 3.05 Å [ZnAs₄ tetrahedron]", "As1": "3 Zn at 2.54 Å, 1 Cu at 2.61 Å and 3 La at 3.11 Å", "As2": "1 Zn at 2.48 Å, 3 Cu at 2.50 Å and 3 La at 2.99 Å"}, "shortest_distances_of_other_pairs_Å": {"La–Zn": 3.64}, "lowest_mixture_of_other_formulas": [{"formula": "LaZn3As3", "space_group": "R-3", "share_of_atoms": 0.431, "formation_energy_eV_per_atom": -0.723, "structure_is_by_analogy": true}, {"formula": "LaCu2As2", "space_group": "Pnma", "share_of_atoms": 0.385, "formation_energy_eV_per_atom": -0.802, "structure_is_by_analogy": true}, {"formula": "LaAs", "space_group": "Fm-3m", "share_of_atoms": 0.123, "formation_energy_eV_per_atom": -1.838, "structure_is_from": "the Materials Project"}, {"formula": "Cu3Zn", "space_group": "I4/mmm", "share_of_atoms": 0.061, "formation_energy_eV_per_atom": -0.076, "structure_is_by_analogy": true}], "energy_above_that_mixture_meV_per_atom": 2}, "structure": {"cell": {"a": 4.194, "c": 6.946}, "sites": [["La", "1a", 0, 0, 0], ["Cu", "1b", "1/3", "2/3", 0.3428], ["Zn", "1c", "2/3", "1/3", 0.6093], ["As", "1b", "1/3", "2/3", 0.7192], ["As", "1c", "2/3", "1/3", 0.2527]], "relaxed_in": "r²SCAN", "before_relaxation": {"source": "a guess, made by putting other elements into another crystal's structure, and relaxing or resizing it with learned potentials", "space_group": "P3m1", "cell": {"a": 4.202, "c": 6.892}, "sites": [["La", "1a", 0, 0, 0], ["Cu", "1b", "1/3", "2/3", 0.3412], ["Zn", "1c", "2/3", "1/3", 0.6102], ["As", "1b", "1/3", "2/3", 0.7221], ["As", "1c", "2/3", "1/3", 0.2497]]}}, "notes_on_the_results": {"notes": ["With a gap as narrow as this crystal's, r²SCAN can put the wrong valley lowest, as it does in Ge.", "Through its 6 As, La shares edges with 6 La, 3 Cu and 3 Zn, and corners with 6 Cu and 6 Zn. Through its 4 As, Cu shares edges with 3 La and 3 Zn, and corners with 6 La and 6 Cu (Cu–As–Cu 114°). Through its 4 As, Zn shares edges with 3 La and 3 Cu, and corners with 6 La and 6 Zn (Zn–As–Zn 111°).", "The formation energy is relative to double hcp La, fcc Cu, hcp Zn and black As (not its usual form).", "The LaZn₃As₃ in the mixture lies 3 meV per atom below a measured form, which is in space group Pnma (COD 4326722).", "The relaxed crystal is itself among the listed phases, one built by analogy with a form of SmCuZnAs₂.", "No moments survive from a start with parallel spins.", "The band gap is indirect, from Γ to L. The least direct gap lies at Γ.", "In r²SCAN, a gap as narrow as this crystal's is often half the real one, or less."]}, "run_times": {"relaxation_and_ground_state": ["The learned potential PET-MAD, first guess at the structure, which DFT may not use (5 atoms): 15 s on 4 vCPUs (AMD EPYC).", "r²SCAN single point, 3 runs (5 atoms): from 12 s (144 k-points, spin-polarised) to 14 s (576 k-points) on 4 vCPUs (AMD EPYC), summing to 39 s.", "r²SCAN relaxation (5 atoms, 240 k-points, 5 steps): 15 s on 4 vCPUs (AMD EPYC).", "r²SCAN single point with band energies, 2 runs (5 atoms, 243 k-points): 11 s (bands at 26 k-points) and 16 s (bands at 174 k-points) on 4 vCPUs (AMD EPYC).", "Together these used 6.4 vCPU-minutes."]}}